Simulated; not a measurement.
{"host": "amorphous Cu₅₀Ta₅₀", "what": "The cells of an amorphous conductor, as hosts for diffusing guests.", "lab_check": "Only four hosts' densities were compared with measured ones, and with no pass mark. The main method's was 3% under that of Ta–Si–N (from Pokela et al.'s atomic density, 1991), 7% over that of Ni–P (Ogi et al., 2002), 0.2% under that of CuZr (as quoted in arXiv:2508.11989), and 3% under that of Pd₄Si (as quoted by Rodríguez et al., 2022).", "method": "Plane-wave PAW r²SCAN, with a Gaussian smearing of 0.1 eV. The lattices and values are on a shifted 2×2×2 mesh, and the atoms were last relaxed at the one k-point (¼, ¼, ¼). PBEsol's and RPBE's densities only scale those cells to the same pressure. The states at the Fermi level are a mean over 0.5 eV, of both spins. Neighbours lie within 0.45 Å of the sum of the two covalent radii.", "cells": "3 periodic cells with no surface, chosen from four or five for a low energy and no strong Bragg peak, though so small a cell can be partly ordered or demixed. Learned potentials quenched them from the melt (NEP89, under 1 GPa, at about 2 K/ps; PET-MAD-S 1.6 at about 50 K/ps). The learned PET-MAD-S 1.6 annealed each briefly and kept whichever of 550 or more local disturbances, swaps of unlike atoms among them, lowered it, and r²SCAN relaxed it to about zero stress. Such a glass can still settle further, and a deposited film can be more porous, less pure or crystalline.", "atoms_in_a_cell": {"Cu": 50, "Ta": 50}, "in_r²SCAN_without_spin": {"density_g_cm3": 13.54, "one_cell's_rough_bulk_modulus_GPa": 190, "states_at_the_Fermi_level_per_eV_and_atom": 0.66}, "density_g_cm3": {"r²SCAN": 13.54, "PBEsol": 13.75, "RPBE": 12.93}, "neighbours_in_r²SCAN": {"Cu around Cu": {"count": 5.39, "mean_Å": 2.55}, "Ta around Cu": {"count": 6.03, "mean_Å": 2.82}, "Cu around Ta": {"count": 6.03, "mean_Å": 2.82}, "Ta around Ta": {"count": 8.28, "mean_Å": 3.04}}, "cells_in_r²SCAN_Å": [{"lattice": [[11.137, 0.144, 0.376], [0.147, 11.546, 0.062], [0.379, 0.064, 11.616]], "atoms": "Cu 9.93 7.53 10.29; Cu 1.47 9.87 4.15; Cu 3.14 5.94 7.40; Cu 2.24 6.52 0.13; Cu 7.30 0.79 1.96; Cu 7.83 6.87 9.25; Cu 7.65 8.13 11.34; Cu 6.68 6.03 5.06; Cu 4.09 7.42 10.09; Cu 2.68 9.29 10.57; Cu 7.33 0.22 8.65; Cu 8.52 5.77 11.48; Cu 2.52 4.11 11.38; Cu 5.92 6.46 11.21; Cu 4.06 7.20 1.78; Cu 9.09 7.54 1.18; Cu 5.07 2.20 5.39; Cu 0.27 3.90 1.43; Cu 10.63 5.14 3.92; Cu 1.77 4.49 8.97; Cu 7.45 10.46 10.86; Cu 9.27 2.43 5.33; Cu 5.86 4.04 3.82; Cu 0.64 7.61 3.70; Cu 1.56 1.34 6.85; Cu 2.26 5.61 5.08; Cu 11.17 6.76 2.02; Cu 7.14 4.94 7.81; Cu 4.47 5.91 3.80; Cu 9.03 11.63 3.78; Cu 7.11 3.23 6.08; Cu 6.13 8.83 9.50; Cu 3.49 3.65 4.01; Cu 8.21 4.42 3.92; Cu 5.53 11.49 0.84; Cu 9.22 5.12 1.90; Cu 7.99 9.57 4.65; Cu 0.59 8.11 11.36; Cu 9.47 0.30 1.21; Cu 10.92 3.10 6.92; Cu 0.72 5.24 6.91; Cu 10.39 7.46 7.95; Cu 3.00 7.84 3.85; Cu 9.67 9.69 11.59; Cu 0.75 10.56 11.50; Cu 7.27 2.05 3.97; Cu 5.10 4.70 6.38; Cu 4.38 7.25 5.84; Cu 1.59 10.52 6.61; Cu 10.60 6.79 5.73; Ta 4.83 2.44 11.34; Ta 6.28 9.70 6.93; Ta 11.47 9.53 9.18; Ta 4.13 0.34 7.01; Ta 11.06 0.59 5.21; Ta 9.80 5.12 9.02; Ta 5.76 8.34 3.91; Ta 8.03 7.51 6.61; Ta 5.58 6.89 8.00; Ta 3.55 9.07 8.12; Ta 0.87 1.74 11.46; Ta 8.90 7.23 3.75; Ta 3.95 10.36 2.70; Ta 0.64 0.13 2.25; Ta 5.65 2.47 8.31; Ta 9.17 4.86 6.31; Ta 5.07 11.34 9.74; Ta 4.29 4.77 9.52; Ta 4.78 9.08 0.33; Ta 1.58 7.91 6.35; Ta 2.05 5.36 2.54; Ta 7.31 1.49 10.92; Ta 10.24 0.31 7.69; Ta 9.84 0.39 10.26; Ta 1.88 11.48 9.15; Ta 1.86 8.84 1.61; Ta 6.97 4.21 10.26; Ta 2.88 11.48 0.31; Ta 6.00 11.26 4.42; Ta 11.33 2.65 9.33; Ta 10.25 9.55 2.69; Ta 3.04 2.15 9.31; Ta 1.56 6.98 9.15; Ta 2.83 0.86 4.46; Ta 6.97 3.53 1.47; Ta 8.68 9.51 8.62; Ta 4.94 1.84 2.57; Ta 7.84 0.41 6.17; Ta 9.52 3.18 11.39; Ta 11.24 5.42 11.34; Ta 8.54 2.59 8.44; Ta 3.79 9.74 5.42; Ta 9.71 2.48 2.79; Ta 7.33 9.58 1.96; Ta 4.49 4.65 1.33; Ta 10.14 9.55 6.01; Ta 2.94 3.37 6.65; Ta 0.95 2.98 4.24; Ta 6.74 6.45 2.11; Ta 2.38 2.39 1.85"}, {"lattice": [[11.549, 0.004, -0.036], [0.004, 11.265, -0.014], [-0.035, -0.015, 11.552]], "atoms": "Cu 3.85 7.24 2.30; Cu 0.93 9.48 3.94; Cu 2.57 7.98 5.86; Cu 11.12 7.45 10.11; Cu 7.25 1.31 10.48; Cu 3.53 8.25 0.03; Cu 6.71 2.33 5.28; Cu 10.06 7.58 7.20; Cu 9.16 1.71 5.05; Cu 7.97 1.39 7.33; Cu 3.34 9.05 3.90; Cu 1.67 2.11 2.04; Cu 5.34 3.31 3.59; Cu 5.58 5.64 2.73; Cu 0.80 5.44 9.72; Cu 9.71 8.30 4.77; Cu 4.79 6.01 0.20; Cu 2.16 6.32 0.85; Cu 11.12 9.40 8.59; Cu 10.57 8.84 2.36; Cu 2.56 5.94 7.31; Cu 2.57 3.96 8.71; Cu 0.29 11.23 6.77; Cu 3.42 8.12 8.28; Cu 8.56 3.75 6.37; Cu 4.98 3.48 11.44; Cu 6.63 3.39 7.64; Cu 2.55 0.03 3.01; Cu 9.10 6.05 5.65; Cu 1.69 8.92 10.08; Cu 2.86 4.57 10.95; Cu 7.71 0.97 3.29; Cu 10.73 6.55 3.28; Cu 7.06 3.87 10.14; Cu 7.12 6.51 10.49; Cu 4.15 1.61 1.91; Cu 0.28 11.05 2.21; Cu 11.40 6.79 0.92; Cu 6.31 11.03 1.49; Cu 1.46 8.76 1.43; Cu 8.95 3.18 8.84; Cu 1.89 9.68 7.67; Cu 4.92 0.90 11.31; Cu 0.86 7.38 8.08; Cu 9.86 4.97 1.73; Cu 0.14 8.99 6.11; Cu 2.81 6.67 9.93; Cu 4.35 9.73 1.87; Cu 1.61 7.14 3.26; Cu 5.09 9.83 10.98; Ta 10.63 2.12 7.10; Ta 10.66 5.06 7.67; Ta 3.79 10.96 8.98; Ta 8.05 3.75 3.36; Ta 2.61 10.92 5.58; Ta 0.01 2.93 9.49; Ta 4.90 9.51 6.53; Ta 7.86 9.43 2.87; Ta 6.22 7.92 1.19; Ta 10.38 2.31 2.48; Ta 7.35 5.04 0.92; Ta 9.15 0.19 1.22; Ta 7.69 5.72 8.05; Ta 0.91 0.13 9.39; Ta 4.93 2.30 9.12; Ta 10.04 10.80 4.13; Ta 0.58 1.50 4.61; Ta 8.11 6.66 3.24; Ta 5.84 8.12 9.05; Ta 8.95 7.59 0.67; Ta 2.30 1.74 7.48; Ta 1.12 4.48 3.23; Ta 8.73 8.40 9.20; Ta 4.97 1.00 6.64; Ta 4.94 5.25 9.19; Ta 10.48 4.05 4.74; Ta 3.14 2.38 4.51; Ta 1.31 3.93 6.20; Ta 6.80 10.62 8.41; Ta 6.56 5.26 5.18; Ta 9.41 10.36 6.93; Ta 0.43 4.06 0.47; Ta 3.42 5.58 4.55; Ta 0.06 1.24 0.17; Ta 10.96 9.72 11.36; Ta 9.26 2.90 -0.01; Ta 5.71 8.06 4.16; Ta 0.44 6.48 5.50; Ta 7.27 10.75 5.41; Ta 6.69 2.31 1.36; Ta 7.50 8.17 6.52; Ta 4.98 6.69 6.71; Ta 4.33 3.86 6.68; Ta 7.65 9.94 11.09; Ta 2.59 2.06 10.68; Ta 3.46 4.18 1.89; Ta 9.56 0.41 9.57; Ta 5.07 0.04 3.95; Ta 2.52 10.85 0.29; Ta 9.62 5.38 10.39"}, {"lattice": [[11.39, -0.081, 0.095], [-0.081, 11.493, 0.015], [0.095, 0.015, 11.478]], "atoms": "Cu 10.81 6.14 3.33; Cu 9.30 2.86 11.09; Cu 7.15 1.53 9.75; Cu 5.96 5.94 4.77; Cu 3.59 1.67 9.26; Cu 5.55 3.28 9.39; Cu 6.69 2.05 5.58; Cu 2.24 2.41 5.06; Cu 7.46 11.00 8.18; Cu 9.11 2.34 2.07; Cu 2.88 4.77 6.21; Cu 5.86 10.45 4.20; Cu 10.79 6.39 0.87; Cu 3.50 9.10 7.69; Cu 4.92 2.70 2.10; Cu 1.53 6.67 2.12; Cu 9.63 1.94 5.84; Cu 8.87 4.10 6.52; Cu 8.75 0.94 4.01; Cu 4.23 2.70 6.81; Cu 8.71 9.71 11.29; Cu 6.64 10.37 10.35; Cu 6.68 10.19 1.38; Cu 9.92 3.97 4.04; Cu 10.75 4.68 10.60; Cu 4.37 10.72 9.36; Cu 8.40 5.82 10.86; Cu 5.45 10.57 6.62; Cu 0.06 3.50 5.91; Cu 10.21 7.94 5.04; Cu 1.82 7.43 8.35; Cu 9.91 0.01 7.24; Cu 1.91 9.69 9.40; Cu 5.64 1.12 7.89; Cu 10.71 7.47 7.48; Cu 4.37 9.62 0.22; Cu 4.81 5.34 11.12; Cu 7.88 0.83 0.37; Cu 8.06 1.92 7.60; Cu 3.88 7.16 1.05; Cu 9.46 5.56 8.56; Cu 6.30 8.34 5.44; Cu 3.11 8.90 2.48; Cu 10.61 5.69 5.81; Cu 0.48 1.00 6.20; Cu 7.61 11.38 5.80; Cu 1.69 6.93 6.02; Cu 7.98 3.79 9.22; Cu 10.53 9.65 8.71; Cu 3.98 3.04 11.31; Ta 1.83 2.73 7.60; Ta 0.39 4.04 1.55; Ta 8.50 8.08 9.25; Ta 6.20 4.30 6.89; Ta 3.51 4.77 8.79; Ta 3.67 9.22 5.17; Ta 3.91 7.55 9.77; Ta 0.89 9.63 6.71; Ta 3.17 4.72 1.72; Ta 9.46 11.13 1.95; Ta 8.14 9.46 3.76; Ta 7.27 3.74 3.77; Ta 1.22 8.52 4.06; Ta 10.62 8.56 2.27; Ta 6.13 5.60 1.95; Ta 11.31 1.71 3.59; Ta 1.58 3.16 10.41; Ta 3.57 6.60 3.90; Ta 11.23 1.38 0.47; Ta 8.27 6.52 3.95; Ta 0.67 5.18 8.15; Ta 9.45 0.36 9.79; Ta 0.93 10.90 2.08; Ta 4.38 3.89 4.27; Ta 10.57 10.56 4.63; Ta 11.10 7.40 10.09; Ta 4.53 1.06 4.70; Ta 6.07 8.70 8.29; Ta 3.05 0.10 7.12; Ta 1.44 4.68 4.02; Ta 2.38 1.98 2.13; Ta 6.29 7.75 11.25; Ta 2.54 0.20 11.21; Ta 1.86 5.89 10.91; Ta 8.29 7.72 1.40; Ta 5.35 0.87 11.49; Ta 4.06 11.20 2.32; Ta 6.66 1.03 2.67; Ta 8.71 9.21 6.66; Ta 7.78 6.61 6.80; Ta 4.51 6.73 6.88; Ta 8.91 4.82 1.69; Ta 6.34 5.94 9.11; Ta 6.75 3.34 0.39; Ta 5.75 8.20 2.80; Ta 1.96 11.34 4.50; Ta 11.23 10.19 11.18; Ta 10.53 2.73 8.66; Ta 0.76 0.50 8.90; Ta 1.71 8.56 0.35"}], "run_times": ["r²SCAN relaxations of a host's cell, and its pressures in PBEsol and RPBE, in the DFT code, 2 runs (100 atoms): 50 to 58 s each on one H200.", "r²SCAN relaxations of a host's cell, and its pressures in PBEsol and RPBE, in the DFT code, 2 runs (100 atoms): 56 to 59 s each on one H100.", "a search for open vacancies on the learned potential PET-MAD-S 1.6, 3 runs (100 atoms): 747 to 953 s each on 8 vCPUs (AMD EPYC, Intel Xeon).", "a search for paths on the learned potential PET-MAD-S 1.6, 3 runs (99 atoms): 1,506 to 3,053 s each on 4 vCPUs (AMD EPYC).", "r²SCAN relaxations and elastic bands in the DFT code, for a hop into a vacancy, 8 runs (99 atoms): 28 to 66 s each on one H200.", "r²SCAN relaxations and elastic bands in the DFT code, for a hop into a vacancy, 2 runs (99 atoms): 27 to 32 s each on one H100.", "searches for lower electronic states, and single points in r²SCAN, PBEsol and RPBE, in the DFT code, 2 runs (100 atoms): 49 to 52 s each on one H200.", "searches for lower electronic states, and single points in r²SCAN, PBEsol and RPBE, in the DFT code (100 atoms): 58 s on one H100.", "r²SCAN relaxations at two volumes in the DFT code (100 atoms): 15 s on one H100."]}